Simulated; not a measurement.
{"formula": "La2Co5Zn12", "space_group": "R-3m", "property": "relaxed structure and formation energy", "method": {"name": "r²SCAN", "program": "dft", "known_error": "On magnetic metals in our tests, it missed measured formation enthalpies by 0.08 eV per atom and volumes by 2% on average. Its competing phases and elements may have used any of our builds. Put on one zero, their energies agreed within 0.13 meV per atom in nine of ten, but about one magnetic run in fifty ended in another state."}, "notes": ["A learned potential took the relaxation's first steps, and DFT finished it. No distortion of lower symmetry was looked for, except any that an order of spins or orbitals brings, so the crystal may be unstable against one.", "The hull is built from a list of measured and predicted phases of these elements, in the same method. Most of those were relaxed by a learned potential and then loosely by DFT, which in a few left the potential's cell as it was.", "In our tests the cohesive energies of 22 transition metals missed by 0.4 eV per atom on average, and a compound carries its elements' errors in proportion.", "The states at the Fermi level are averaged over about 0.1 eV.", "A label such as Co1 counts that element's sites, in the structure's order.", "The formation energy is relative to double hcp La, ferromagnetic fcc Co (lower in r²SCAN than its usual form) and hcp Zn.", "Our list of phases has no other structure of this formula, so none was compared.", "r²SCAN puts the magnetic metals Cr, Fe and Co too low in energy beside many of their compounds, so one that has been made can seem unstable, most of all where that element is among its competing phases. In our tests, the formation energies of CoSb, Co₂P, Zr₂Co, HfCo₂, FeGe, FeSi and Cr₃Si lay about 0.1 to 0.2 eV per atom above measured ones, but those of Pt's alloys with Cr or Fe (CrPt₃, FePt, FePt₃ and Fe₃Pt) lay about as far below.", "r²SCAN can give a metal moments that are too large, or that the real one lacks, and can choose the wrong order."], "values": {"formation_energy_eV_per_atom": -0.172, "energy_above_hull_meV_per_atom": 72, "cohesive_energy_eV_per_atom": 2.76, "band_gap_eV": 0.0, "states_at_fermi_level_per_eV_per_atom": 0.44, "unenhanced_sommerfeld_coefficient_mJ_per_K2_per_mol_of_atoms": 1.03, "density_g_per_cm3": 7.75, "volume_Å3_per_atom": 15.3, "magnetic_order": "ferromagnetic", "kind_of_order_is_decided_in_this_method": true, "net_moment_μB_per_formula_unit": 8.53, "dimensions_of_bonding": 3, "is_polar": false, "nearest_neighbours_Å": {"Zn–Zn": 2.5, "Co–Zn": 2.51, "Co–Co": 2.58, "La–Co": 3.0}, "neighbours": {"La": "4 Co (1 at 3.00 and 3 at 3.34 Å) and 15 Zn at 3.16 to 3.51 Å", "Co1": "4 Co (1 at 2.58 and 3 at 2.69 Å), 9 Zn (3 at 2.69 and 6 at 2.81 Å) and 1 La at 3.00 Å", "Co2": "8 Zn (4 at 2.51 and 4 at 2.53 Å), 2 Co at 2.69 Å and 2 La at 3.34 Å [icosahedron]", "Zn1": "6 Zn (2 at 2.50, 2 at 2.67 and 2 at 2.74 Å), 4 Co (2 at 2.51 and 2 at 2.81 Å) and 2 La at 3.20 Å [distorted icosahedron]", "Zn2": "3 Co (2 at 2.53 and 1 at 2.69 Å), 6 Zn (2 at 2.65, 2 at 2.67 and 2 at 2.74 Å) and 3 La (1 at 3.16, 1 at 3.27 and 1 at 3.51 Å)"}, "lowest_mixture_of_other_formulas": [{"formula": "La3Zn22", "space_group": "I4_1/amd", "share_of_atoms": 0.526, "formation_energy_eV_per_atom": -0.314, "structure_is_from": "the Materials Project"}, {"formula": "Co", "share_of_atoms": 0.263}, {"formula": "LaZn4", "space_group": "Cmcm", "share_of_atoms": 0.21, "formation_energy_eV_per_atom": -0.372, "structure_is_from": "the Materials Project"}], "energy_above_that_mixture_meV_per_atom": 72, "lower_form_from_the_search_of_magnetic_orders": {"space_group": "C2/m", "cell": {"a": 10.011, "b": 8.76, "c": 6.726, "beta": 98.72}, "sites": [["La", "4i", 0.3336, 0, 0.1657], ["Co", "2a", 0, 0, 0], ["Co", "4f", 0.25, 0.25, 0.5], ["Co", "4i", 0.1079, 0, 0.418], ["Zn", "4h", 0, 0.2799, 0.5], ["Zn", "4i", 0.3474, 0, 0.6483], ["Zn", "8j", 0.0981, 0.2417, 0.1577], ["Zn", "8j", 0.1427, 0.1419, 0.7837]]}}, "structure": {"cell": {"a": 8.848, "c": 12.865}, "sites": [["La", "6c", 0, 0, 0.3337], ["Co", "6c", 0, 0, 0.1003], ["Co", "9d", 0.5, 0, 0.5], ["Zn", "18f", 0.2825, 0, 0], ["Zn", "18h", 0.1621, 0.8379, 0.1814]], "relaxed_in": "r²SCAN", "before_relaxation": {"source": "a calculated one from the Alexandria database", "space_group": "R-3m", "cell": {"a": 8.942, "c": 12.799}, "sites": [["La", "6c", 0, 0, 0.3355], ["Co", "6c", 0, 0, 0.0966], ["Co", "9d", 0.5, 0, 0.5], ["Zn", "18f", 0.2832, 0, 0], ["Zn", "18h", 0.1595, 0.8405, 0.1818]]}}, "notes_on_the_results": {"notes": ["The search of magnetic orders also led to another form, with space group C2/m and 15.34 Å³ per atom, which is 3 meV per atom lower. That form is ferromagnetic, with moments of up to 1.92 μB within atomic spheres.", "Neighbours in that form: La has 4 Co (1 at 3.02, 2 at 3.34 and 1 at 3.36 Å) and 15 Zn at 3.16 to 3.50 Å. Co1 and Co2 have 8 Zn at 2.50 to 2.56 Å, 2 Co at 2.62 to 2.85 Å and 2 La at 3.34 to 3.36 Å [icosahedron]. Co3 has 4 Co (1 at 2.57, 2 at 2.62 and 1 at 2.85 Å), 9 Zn at 2.65 to 2.94 Å and 1 La at 3.02 Å. Zn1 and Zn4 have 6 Zn at 2.49 to 2.76 Å, 4 Co at 2.51 to 2.94 Å and 2 La at 3.16 to 3.23 Å [distorted icosahedron]. Zn2 and Zn3 have 3 Co at 2.50 to 2.74 Å, 6 Zn at 2.63 to 2.76 Å and 3 La at 3.16 to 3.50 Å.", "The other values and the later notes are of the crystal, and not of that form."]}, "run_times": {"relaxation_and_ground_state": ["The learned potential PET-OMat, first guess at the structure, which DFT may not use (19 atoms): 9 s on 4 vCPUs (AMD EPYC).", "r²SCAN single point, 3 runs (19 atoms): from 11 s (112 k-points, light settings) to 25 s (32 k-points, spin-polarised) on 4 vCPUs (AMD EPYC), summing to 53 s.", "r²SCAN single point, 13 runs (spin-polarised): from 10 s (19 atoms, 128 k-points, light settings) to 51 s (19 atoms, 288 k-points) on 16 vCPUs, summing to 5.9 min.", "r²SCAN relaxation, 7 runs (spin-polarised): from 30 s (19 atoms, 175 k-points, 6 steps) to 85 s (19 atoms, 147 k-points, 7 steps) on 16 vCPUs, summing to 6.8 min.", "r²SCAN single point with band energies (19 atoms, 400 k-points, bands at 98 k-points, spin-polarised): 76 s on 16 vCPUs (Intel Xeon).", "Together these used 3.8 vCPU-hours."]}}